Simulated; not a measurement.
{"formula": "Rh5Sn3", "space_group": "Pbam", "property": "electric field gradients and quadrupole couplings", "method": {"name": "r²SCAN", "program": "dft", "known_error": "In our tests on 74 crystals, 83 quadrupole couplings of various elements lay typically 10% from the measured ones, and within 25% four times in five, though small ones can be far off."}, "notes": ["The gradients are for atoms at rest. Vzz is the tensor's principal value of largest size. A site's number counts its element's sites in the structure's order.", "Spin–orbit coupling is left out, which can move the gradients at and beside Sn. In our tests it moved some heavy elements' by next to nothing, and Bi's in Bi₂Se₃ by over half."], "caution": "Some of these results are doubtful; see the notes after them.", "values": {"sites": {"Rh1": {"Vzz_1e21_V_per_m2": -5.61, "asymmetry": 0.35, "Vzz_axis": "at 75° to its shortest bond (to Sn)"}, "Rh2": {"Vzz_1e21_V_per_m2": -4.38, "asymmetry": 0.94, "Vzz_axis": "at 45° to its shortest bond (to Sn)"}, "Rh3": {"Vzz_1e21_V_per_m2": -4.88, "asymmetry": 0.31, "Vzz_axis": "along c"}, "Sn1": {"Vzz_1e21_V_per_m2": 13.4, "asymmetry": 0.6}, "Sn2": {"Vzz_1e21_V_per_m2": 9.07, "asymmetry": 0.0}}}, "structure": {"cell": {"a": 5.601, "b": 10.955, "c": 4.169}, "sites": [["Rh", "2a", 0, 0, 0], ["Rh", "4g", 0.087, 0.261, 0], ["Rh", "4h", 0.1872, 0.6076, 0.5], ["Sn", "2c", 0, 0.5, 0], ["Sn", "4h", 0.1567, 0.8544, 0.5]], "relaxed_in": "r²SCAN", "starting_structure": "a calculated one, made by putting other elements into a structure from the Materials Project or the Crystallography Open Database and relaxing it with the learned potential PET-OMat"}, "ground_state": {"method": "r²SCAN", "program": "dft", "energy_above_hull_meV_per_atom": 4, "magnetic_order": "none"}, "notes_on_the_results": {"notes": ["By Löwdin's projections, Rh1's d orbitals hold 8.49 electrons, and dxy + dx²−y² − (dxz + dyz)/2 − dz² is +0.02, with z along the axis of Vzz; Rh2's d orbitals hold 8.45 electrons, and dxy + dx²−y² − (dxz + dyz)/2 − dz² is +0.04, with z along the axis of Vzz; Rh3's d orbitals hold 8.48 electrons, and dxy + dx²−y² − (dxz + dyz)/2 − dz² is +0.02, with z along the axis of Vzz. These counts move charge from anions to cations, so they compare only between sites with like neighbours, and to about 0.03 electron. A positive imbalance makes Vzz more positive, but uneven p orbitals, which aren't counted, often outweigh it.", "At Sn1 and Sn2, a coarser mesh of k-points may change the gradient by up to a quarter, or by 0.04 × 10²¹ V/m² where it is small.", "Where the asymmetry is near 1, Vzz's sign and axis say little."]}, "run_times": {"this_property": ["r²SCAN single point with electric field gradients, 2 runs (16 atoms): 24 s (378 k-points) and 29 s (704 k-points) on 16 vCPUs (Intel Xeon).", "r²SCAN single point (16 atoms, 378 k-points): 40 s on 16 vCPUs (Intel Xeon).", "Together these used 25 vCPU-minutes."]}}